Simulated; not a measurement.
{"formula": "SrTiPd2", "space_group": "P4/mmm", "property": "optical response and colour of a metal", "method": {"name": "r²SCAN", "program": "dft", "known_error": "In our tests on 21 metals, its reflectance near 633 nm missed the measured one by 4 percentage points in the median, but by 19 to 28 in copper, TiN and AuAl₂, and in an earlier test by 38 in VN."}, "notes": ["The spectrum is that of independent particles, without local fields or spin–orbit coupling. The free electrons' damping isn't calculated, but taken as 0.1 eV. The transitions between bands are smeared by 0.1 eV, and their lifetimes, which would smooth peaks and dips, are left out.", "A reflectance is a flat surface's at normal incidence, and the colour is that of its mirror reflection in daylight. They and ε are means over polarisations. The film is free-standing and has that mean ε, and the sunlight is AM1.5G. The sphere is far smaller than the wavelength, and a value for a range is a mean over photon energy. The dip is the lowest clear local minimum from 390 to 750 nm, and its place is only rough.", "The lowest plasmon is taken as the first energy at which ε₁ rises through zero with an ε₂ under 2, or under 5 if that zero is sharp. The strongest peak of energy loss can lie far higher. Over 8 eV ε₁ often grazes zero, so the plasmon can be many eV wide, and another zero could have counted. Its energy hasn't been tested against measurement."], "values": {"unscreened_plasma_energy_of_free_electrons_eV": 3.8, "least_unscreened_plasma_energy_over_polarisations_eV": 2.58, "polarisation_of_plasmon_and_onset": "across c", "lowest_plasmon_eV": 10.45, "interband_onset_eV": null, "reflectance_percent": {"450 nm": 38, "550 nm": 51, "633 nm": 64, "650 nm": 65}, "permittivity_at_633_nm": {"ε1": -7.4, "ε2": 15}, "dip_in_reflectance": {"wavelength_nm": 420, "reflectance_percent": 33}, "interband_ε2": {"0.5 eV": 35, "0.75 eV": 49, "1 eV": 37, "1.25 eV": 23, "1.5 eV": 22, "2 eV": 13, "3 eV": 7.8, "5 eV": 7.0}, "plasmonic_quality_−ε1/ε2_at_633_nm": 0.49, "colour_CIELAB": {"L*": 77, "a*": 5, "b*": 16, "C*": 17}, "sunlight_absorbed_by_an_opaque_piece_percent": 43, "daylight_through_a_10_nm_film_percent": 38, "width_of_hyperbolic_range_eV": 0.0, "absorption_of_a_small_sphere_in_water_um2_per_um3": {"400 to 700 nm": 23, "700 to 1350 nm": 4.7}, "mean_interband_ε2_from_800_to_2500_nm": 34}, "structure": {"cell": {"a": 3.287, "c": 7.412}, "sites": [["Sr", "1a", 0, 0, 0], ["Ti", "1b", 0, 0, 0.5], ["Pd", "2h", 0.5, 0.5, 0.3139]], "relaxed_in": "r²SCAN", "starting_structure": "a calculated one from the Alexandria database"}, "ground_state": {"method": "r²SCAN", "program": "dft", "energy_above_hull_meV_per_atom": 100, "magnetic_order": "none"}, "notes_on_the_results": {"notes": ["The free electrons' plasma energy is 3.80 eV (4.3 across c and 2.6 along c). The plasmon is given for light polarised across c, where the crystal conducts best. That polarisation's ε₁ first rises through zero at 0.61 eV, but with an ε₂ of 60 that is too damped to count as a plasmon. The lowest zero that is sharp, or has little loss, is the plasmon at 10.45 eV.", "Up to 8 eV, the mean ε₂ of the transitions between bands has local peaks of 51 at 0.8 eV and 12 at 3.7 eV. For light polarised across c, the ε₂ of the transitions between bands is already over 1 at 0.3 eV, the lowest energy that is looked at, so no onset is given. A clear window, in which it stays under 1 just above the plasmon, is looked for only where the plasmon lies under 5 eV.", "At 633 nm, depending on the polarisation, it reflects 67% across c and 58% along c, a contrast of 9 points.", "Between 0.5 and 5 eV, a small sphere of it in water absorbs with its most prominent peak at 2.46 eV, where its cross-section for each volume is 29 μm² per μm³ and ε is −1.6 + 6.8i for the polarisation that absorbs most. By 5 eV that cross-section has risen further, to 76. The sphere's plasmon needs ε₁ near −3.5 and a small ε₂.", "From 0.76 eV to 1.91 eV, ε₁ is negative for one polarisation and positive for another, and that is the widest of several such stretches. But to count as hyperbolic it has to be larger in size than ε₂ in both, and no such range is 0.05 eV wide. Within that stretch it comes nearest at 1.12 eV, where ε is −22 + 34i across c and 12 + 18i along c."]}, "run_times": {"this_property": ["r²SCAN single point with independent-particle optics (4 atoms, 726 k-points, 363-point k-mesh for the optics, 74 bands, k·p interpolation between the k-points): 61 s on 4 vCPUs (Intel Xeon)."]}}